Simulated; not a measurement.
{"material": "Ni on 6H-SiC(0001)", "family": "contacts to silicon carbide", "design": {"semiconductor": "6H-SiC", "face": "(0001)", "contact": "Ni"}, "name": "Ni on 6H-SiC(0001)", "semiconductor": "6H-SiC", "semiconductor_face": "(0001)", "contact": "Ni", "contact_structure": "fcc", "contact_space_group": "Fm-3m", "spin": "collinear, started from parallel moments", "terminating_element": null, "segregated_element": null, "method": "Periodic cells of alternating semiconductor and contact, each with two interfaces and its own orientation of the contact, which takes the strain. The learned potential PET-MAD chose each cell's endings and arrangement. Our DFT code then relaxed all but the semiconductor's middle in r²SCAN (PAW, 480 eV). A barrier joins r²SCAN's Fermi level to the bulk's HSE06 band edges through the electrostatic potential in that middle, with spin–orbit coupling in the valence edge. It is the named face's, and the interface energy is the mean of that face's and the opposite one's. The interface energy is against the bulk semiconductor and the strained contact, whose strain energy is r²SCAN's, at the chemical potentials given, which are in the middle of any range that is left free, and against the pure element for any added atoms. What any stress in that crystal adds to their difference is taken out. The comparison with measurements doesn't test that strain energy. The interface energy with no reservoir has each cell at the potentials that favour it least, of those that the two crystals allow. A relaxation has settled once its forces are under 0.12 eV/Å and the next step promises under 0.03 eV, or once they are under 0.35 eV/Å and two steps have gained under 0.03 eV.", "check_against_measurements": {"summary": "This method failed its comparison with measurements on such contacts. Against 8 published barriers of cleanly laid or reacted contacts on bare 6H-SiC, it was 0.39 eV off (root mean square), and 0.18 eV too high on average. Seven more, on oxygen-covered 3C-SiC, were 0.71 eV too low. Over all 15, the difference between two contacts was 0.51 eV off, which is worse than the 0.41 eV of predicting none, and had the right sign in only 12 of 23 pairs that differ by 0.2 eV or more. Most compounds, and interface energies, are unchecked. The calculated gaps are 0.11 to 0.14 eV under the measured ones in Hara's thesis (Kyoto University). So these values are this method's, and aren't known to be a real contact's.", "properties": {}}, "notes": ["on this polar face the barrier is rough, as the potential's slope in the semiconductor's middle is followed in a straight line to the face", "every interface is clean and at 0 K; the search lets the outer 3 to 4 Å of each crystal mix, which for a reactive metal can take up most or all of the contact, as that may be only 11 Å thick", "the search is short and can miss the lowest arrangement, and the barriers have no image lowering or band bending", "the k-mesh is shifted to leave out the zone's centre, so states at a band's very edge aren't sampled; a negative barrier means that the Fermi level lies in the band, and its size is rough", "VASP supplied the band edges' small steps from the k-mesh to the true extrema, and the spin–orbit shift", "the search could add or remove outer atoms, so the element that meets the contact needn't be the one that usually ends this face"], "caution": "Some of these results are doubtful; see the notes after them.", "electron_barrier_eV": 1.32, "hole_barrier_eV": 1.59, "hse06_band_gap_eV": 2.91, "interface_energy_J_per_m2": 0.94, "interface_energy_with_no_reservoir_J_per_m2": 1.39, "values_are": "means over the cells", "cells_without_a_result": 0, "barrier_standard_error_eV": 0.17, "barrier_standard_error_is": "from these cells' scatter", "chemical_potentials_against_the_elements_eV": {"Si": -0.36, "C": -0.36, "Ni": 0.0}, "cells": [{"contact_face": "(111)", "contact_strains_percent": [4.1, 4.1], "area_angstrom2": 73.8, "formula": "C72Ni89Si83", "electron_barrier_eV": 1.44, "hole_barrier_eV": 1.47, "interface_energy_J_per_m2": 0.74, "rough_electron_barrier_at_the_opposite_face_eV": null, "k_mesh": [4, 4, 1], "largest_force_eV_per_angstrom": 0.06, "relaxation_settled": true, "thickest_mixed_layer_angstrom": 2.0, "contact_atoms": 89, "contact_atoms_over_3.6_angstrom_from_the_semiconductors": 47, "structure_from_the_learned_potential": {"lattice_angstrom": [[9.23, 0.0, 0.0], [-4.615, 7.993, 0.0], [3.077, -1.618, 35.554]], "species": ["Ni", "Ni", "Ni", "Ni", "Ni", "Ni", "Ni", "Ni", "Ni", "Ni", "Ni", "Ni", "Ni", "Si", "Ni", "Ni", "Ni", "Ni", "Ni", "Ni", "Ni", "Ni", "Ni", "Ni", "Ni", "Ni", "Si", "Si", "Si", "Si", "Si", "Si", "Ni", "Si", "Si", "C", "C", "C", "C", "C", "C", "C", "C", "C", "Si", "Si", "Si", "Si", "Si", "Si", "Si", "Si", "Si", "C", "C", "C", "C", "C", "C", "C", "C", "C", "Si", "Si", "Si", "Si", "Si", "Si", "Si", "Si", "Si", "C", "C", "C", "C", "C", "C", "C", "C", "C", "Si", "Si", "Si", "Si", "Si", "Si", "Si", "Si", "Si", "C", "C", "C", "C", "C", "C", "C", "C", "C", "Si", "Si", "Si", "Si", "Si", "Si", "Si", "Si", "Si", "C", "C", "C", "C", "C", "C", "C", "C", "C", "Si", "Si", "Si", "Si", "Si", "Si", "Si", "Si", "Si", "C", "C", "C", "C", "C", "C", "C", "C", "C", "Si", "Si", "Si", "Si", "Si", "Si", "Si", "Si", "Si", "C", "C", "C", "C", "C", "C", "C", "C", "C", "Si", "Si", "Si", "Si", "Si", "Si", "Si", "Si", "Si", "C", "C", "C", "C", "C", "C", "C", "C", "C", "Si", "Si", "Si", "Si", "Si", "Si", "Si", "Si", "Si", "Ni", "Ni", "Ni", "Ni", "Ni", "Ni", "Ni", "Ni", "Ni", "Ni", "Ni", "Si", "Si", "Ni", "Ni", "Ni", "Ni", "Ni", "Ni", "Ni", "Ni", "Ni", "Ni", "Ni", "Ni", "Ni", "Ni", "Ni", "Ni", "Ni", "Ni", "Ni", "Ni", "Ni", "Ni", "Ni", "Ni", "Ni", "Ni", "Ni", "Ni", "Ni", "Ni", "Ni", "Ni", "Ni", "Ni", "Ni", "Ni", "Ni", "Ni", "Ni", "Ni", "Ni", "Ni", "Ni", "Ni", "Ni", "Ni", "Ni", "Ni", "Ni", "Ni", "Ni", "Ni"], "cartesian_positions_angstrom": [[4.119, 0.558, -13.376], [-1.083, 6.068, -13.368], [1.318, 6.79, -13.351], [3.191, 4.879, -13.302], [-3.062, 7.828, -13.285], [0.799, 4.186, -13.283], [6.671, 1.359, -13.267], [5.616, 5.414, -13.282], [4.858, 3.046, -13.28], [-0.059, 1.794, -13.187], [2.468, 2.339, -13.19], [-1.783, 3.736, -13.181], [3.719, 7.307, -13.181], [-0.158, 7.187, -11.61], [2.136, 5.782, -11.384], [-2.255, 5.941, -11.305], [4.622, 1.609, -11.298], [2.505, 0.438, -11.283], [6.628, 0.204, -11.276], [-0.143, 4.824, -11.27], [5.871, 3.731, -11.18], [3.322, 3.679, -11.177], [-0.022, 0.324, -11.159], [1.18, 2.649, -11.156], [-1.341, 2.473, -11.153], [4.548, 5.945, -11.166], [6.203, 1.837, -9.802], [-3.222, 7.179, -9.803], [-1.671, 4.361, -9.796], [2.998, 1.937, -9.792], [1.502, 4.411, -9.779], [3.13, 7.067, -9.776], [0.706, 6.707, -9.651], [4.586, 4.456, -9.62], [-0.012, 1.791, -9.597], [-3.091, 7.116, -7.909], [3.068, 1.793, -7.903], [6.157, 1.781, -7.899], [-1.558, 4.433, -7.897], [1.538, 4.424, -7.875], [3.097, 7.101, -7.874], [0.011, 7.096, -7.859], [4.61, 4.443, -7.799], [-0.005, 1.78, -7.778], [-1.506, 7.979, -7.31], [-0.01, 5.351, -7.269], [1.518, 7.978, -7.268], [-3.068, 5.346, -7.233], [4.615, 2.646, -7.233], [3.056, 5.334, -7.214], [7.668, 2.676, -7.212], [-4.614, 7.98, -7.205], [1.55, 2.67, -7.203], [0.001, -0.005, -5.332], [7.682, 2.669, -5.336], [6.155, 5.336, -5.35], [-1.543, 7.997, -5.38], [1.543, 2.664, -5.331], [-0.005, 5.317, -5.355], [1.546, 7.999, -5.354], [4.615, 2.658, -5.349], [3.068, 5.331, -5.337], [3.07, 7.11, -4.71], [6.152, 1.769, -4.711], [4.614, 4.441, -4.717], [-3.067, 7.111, -4.716], [-0.003, 1.777, -4.711], [-1.536, 4.446, -4.712], [-0.001, 7.104, -4.739], [3.078, 1.766, -4.716], [1.529, 4.443, -4.71], [3.077, 7.105, -2.831], [6.153, 1.776, -2.831], [4.615, 4.441, -2.831], [-3.077, 7.105, -2.831], [0.0, 1.776, -2.831], [-1.538, 4.441, -2.831], [0.0, 7.105, -2.831], [3.077, 1.776, -2.831], [1.538, 4.441, -2.831], [1.538, 6.217, -2.204], [4.615, 0.888, -2.204], [3.077, 3.553, -2.204], [4.615, 6.217, -2.204], [7.692, 0.888, -2.204], [6.153, 3.553, -2.204], [-1.538, 6.217, -2.204], [1.538, 0.888, -2.204], [0.0, 3.553, -2.204], [1.538, 6.217, -0.317], [4.615, 0.888, -0.317], [3.077, 3.553, -0.317], [4.615, 6.217, -0.317], [7.692, 0.888, -0.317], [6.153, 3.553, -0.317], [-1.538, 6.217, -0.317], [1.538, 0.888, -0.317], [0.0, 3.553, -0.317], [0.0, 0.0, 0.314], [7.692, 2.664, 0.314], [6.153, 5.329, 0.314], [-1.538, 7.993, 0.314], [1.538, 2.664, 0.314], [0.0, 5.329, 0.314], [1.538, 7.993, 0.314], [4.615, 2.664, 0.314], [3.077, 5.329, 0.314], [0.0, 0.0, 2.206], [7.692, 2.664, 2.206], [6.153, 5.329, 2.206], [-1.538, 7.993, 2.206], [1.538, 2.664, 2.206], [0.0, 5.329, 2.206], [1.538, 7.993, 2.206], [4.615, 2.664, 2.206], [3.077, 5.329, 2.206], [1.538, 6.217, 2.831], [4.615, 0.888, 2.831], [3.077, 3.553, 2.831], [4.615, 6.217, 2.831], [7.692, 0.888, 2.831], [6.153, 3.553, 2.831], [-1.538, 6.217, 2.831], [1.538, 0.888, 2.831], [0.0, 3.553, 2.831], [1.538, 6.217, 4.722], [4.613, 0.888, 4.717], [3.076, 3.552, 4.72], [4.615, 6.22, 4.718], [7.694, 0.887, 4.719], [6.151, 3.556, 4.718], [-1.539, 6.219, 4.716], [1.54, 0.889, 4.716], [0.004, 3.556, 4.719], [3.076, 7.102, 5.352], [6.152, 1.776, 5.341], [4.61, 4.445, 5.351], [-3.076, 7.108, 5.347], [0.004, 1.779, 5.346], [-1.537, 4.443, 5.343], [-0.002, 7.104, 5.35], [3.076, 1.776, 5.351], [1.542, 4.442, 5.36], [6.15, 1.776, 7.22], [-1.536, 4.445, 7.225], [0.006, 1.782, 7.229], [-3.079, 7.11, 7.233], [3.078, 1.776, 7.238], [4.606, 4.448, 7.24], [-0.004, 7.103, 7.241], [3.074, 7.103, 7.244], [1.546, 4.442, 7.258], [7.688, 2.665, 7.845], [6.153, 5.329, 7.853], [4.609, 8.002, 7.86], [1.535, 7.997, 7.859], [4.618, 2.669, 7.863], [-1.541, 7.996, 7.873], [0.0, 5.323, 7.876], [1.546, 2.662, 7.882], [3.078, 5.336, 7.906], [7.681, 2.663, 9.72], [6.152, 5.322, 9.739], [4.623, 2.672, 9.748], [9.219, 0.017, 9.753], [6.15, 0.011, 9.753], [-1.546, 7.988, 9.784], [-0.004, 5.316, 9.783], [1.551, 2.654, 9.79], [3.08, 5.339, 9.842], [-3.103, 7.093, 10.366], [0.012, 7.104, 10.388], [-0.026, 1.794, 10.406], [-1.547, 4.413, 10.415], [6.15, 1.787, 10.425], [3.117, 1.782, 10.449], [4.641, 4.44, 10.449], [3.064, 7.146, 10.46], [1.541, 4.421, 10.474], [3.048, 5.491, 12.271], [1.083, 7.35, 12.439], [2.279, 2.977, 12.454], [-3.498, 6.383, 12.488], [0.551, 4.804, 12.534], [3.64, 7.958, 12.545], [3.948, 1.179, 12.563], [-0.212, 2.348, 12.574], [4.829, 3.698, 12.571], [-1.92, 4.288, 12.603], [6.496, 1.824, 12.615], [-1.124, 6.58, 12.814], [1.472, 0.701, 12.82], [1.63, 5.91, 14.426], [4.078, 6.495, 14.424], [3.348, 4.092, 14.434], [0.874, 3.422, 14.509], [6.871, 0.367, 14.505], [5.855, 4.735, 14.499], [-0.163, 7.777, 14.543], [5.113, 2.244, 14.531], [-1.626, 2.826, 14.54], [2.647, 1.642, 14.555], [-2.602, 7.187, 14.571], [0.101, 0.959, 14.583], [-0.851, 5.246, 14.59], [7.936, 1.397, 16.479], [1.23, 2.003, 16.48], [-0.529, 3.818, 16.48], [-2.307, 5.705, 16.484], [-4.103, 7.527, 16.471], [3.718, 2.668, 16.468], [1.943, 4.48, 16.427], [0.196, 6.325, 16.467], [3.03, 0.192, 16.507], [6.192, 3.276, 16.448], [4.416, 5.106, 16.429], [2.653, 6.929, 16.426], [5.492, 0.81, 16.478], [-0.188, 2.405, 18.393], [2.296, 3.038, 18.399], [0.512, 4.875, 18.385], [-1.245, 6.732, 18.429], [1.589, 0.572, 18.431], [4.793, 3.67, 18.389], [3.002, 5.507, 18.389], [1.227, 7.359, 18.397], [4.072, 1.212, 18.433], [-1.96, 4.266, 18.387], [5.498, 6.118, 18.405], [3.71, 7.97, 18.39], [6.546, 1.837, 18.39], [0.87, 3.44, 20.314], [3.395, 4.041, 20.305], [1.535, 5.899, 20.3], [-0.19, 7.755, 20.389], [2.655, 1.606, 20.388], [5.852, 4.684, 20.324], [4.08, 6.582, 20.31], [6.902, 0.405, 20.308], [5.179, 2.206, 20.342], [-0.95, 5.26, 20.343], [-2.669, 7.142, 20.395], [0.17, 1.043, 20.352], [-1.601, 2.835, 20.31]]}, "structure_relaxed_in_r2scan": {"lattice_angstrom": [[9.23, 0.0, 0.0], [-4.615, 7.993, 0.0], [3.058, -1.624, 35.654]], "species": ["Ni", "Ni", "Ni", "Ni", "Ni", "Ni", "Ni", "Ni", "Ni", "Ni", "Ni", "Ni", "Ni", "Si", "Ni", "Ni", "Ni", "Ni", "Ni", "Ni", "Ni", "Ni", "Ni", "Ni", "Ni", "Ni", "Si", "Si", "Si", "Si", "Si", "Si", "Ni", "Si", "Si", "C", "C", "C", "C", "C", "C", "C", "C", "C", "Si", "Si", "Si", "Si", "Si", "Si", "Si", "Si", "Si", "C", "C", "C", "C", "C", "C", "C", "C", "C", "Si", "Si", "Si", "Si", "Si", "Si", "Si", "Si", "Si", "C", "C", "C", "C", "C", "C", "C", "C", "C", "Si", "Si", "Si", "Si", "Si", "Si", "Si", "Si", "Si", "C", "C", "C", "C", "C", "C", "C", "C", "C", "Si", "Si", "Si", "Si", "Si", "Si", "Si", "Si", "Si", "C", "C", "C", "C", "C", "C", "C", "C", "C", "Si", "Si", "Si", "Si", "Si", "Si", "Si", "Si", "Si", "C", "C", "C", "C", "C", "C", "C", "C", "C", "Si", "Si", "Si", "Si", "Si", "Si", "Si", "Si", "Si", "C", "C", "C", "C", "C", "C", "C", "C", "C", "Si", "Si", "Si", "Si", "Si", "Si", "Si", "Si", "Si", "C", "C", "C", "C", "C", "C", "C", "C", "C", "Si", "Si", "Si", "Si", "Si", "Si", "Si", "Si", "Si", "Ni", "Ni", "Ni", "Ni", "Ni", "Ni", "Ni", "Ni", "Ni", "Ni", "Ni", "Si", "Si", "Ni", "Ni", "Ni", "Ni", "Ni", "Ni", "Ni", "Ni", "Ni", "Ni", "Ni", "Ni", "Ni", "Ni", "Ni", "Ni", "Ni", "Ni", "Ni", "Ni", "Ni", "Ni", "Ni", "Ni", "Ni", "Ni", "Ni", "Ni", "Ni", "Ni", "Ni", "Ni", "Ni", "Ni", "Ni", "Ni", "Ni", "Ni", "Ni", "Ni", "Ni", "Ni", "Ni", "Ni", "Ni", "Ni", "Ni", "Ni", "Ni", "Ni", "Ni", "Ni"], "cartesian_positions_angstrom": [[4.121, 0.566, -13.392], [-1.089, 6.051, -13.386], [1.325, 6.781, -13.376], [3.195, 4.889, -13.32], [-3.038, 7.827, -13.307], [0.79, 4.19, -13.304], [6.665, 1.335, -13.292], [5.624, 5.406, -13.3], [4.854, 3.041, -13.303], [-0.06, 1.786, -13.214], [2.456, 2.339, -13.233], [-1.785, 3.71, -13.23], [3.728, 7.314, -13.226], [-0.171, 7.191, -11.619], [2.123, 5.777, -11.39], [-2.254, 5.956, -11.286], [4.627, 1.609, -11.28], [2.498, 0.456, -11.273], [6.636, 0.204, -11.274], [-0.152, 4.815, -11.273], [5.886, 3.734, -11.187], [3.319, 3.675, -11.188], [-0.024, 0.316, -11.161], [1.186, 2.672, -11.151], [-1.344, 2.474, -11.146], [4.537, 5.954, -11.168], [6.214, 1.818, -9.783], [-3.229, 7.191, -9.785], [-1.661, 4.362, -9.781], [2.999, 1.944, -9.774], [1.476, 4.442, -9.758], [3.095, 7.054, -9.761], [0.637, 6.738, -9.666], [4.586, 4.453, -9.636], [-0.005, 1.786, -9.603], [-3.088, 7.115, -7.903], [3.071, 1.795, -7.895], [6.162, 1.778, -7.892], [-1.554, 4.429, -7.892], [1.542, 4.423, -7.862], [3.102, 7.098, -7.863], [0.017, 7.094, -7.83], [4.613, 4.441, -7.813], [-0.001, 1.777, -7.783], [-1.504, 7.979, -7.304], [-0.006, 5.35, -7.265], [1.522, 7.975, -7.264], [-3.065, 5.344, -7.238], [4.619, 2.646, -7.236], [3.06, 5.332, -7.215], [7.673, 2.672, -7.213], [-4.61, 7.979, -7.206], [1.552, 2.668, -7.204], [0.005, -0.005, -5.329], [7.687, 2.668, -5.333], [6.157, 5.334, -5.348], [-1.54, 7.997, -5.375], [1.544, 2.662, -5.328], [-0.003, 5.313, -5.348], [1.552, 8.0, -5.348], [4.618, 2.658, -5.347], [3.072, 5.329, -5.334], [3.074, 7.109, -4.712], [6.156, 1.769, -4.714], [4.616, 4.44, -4.72], [-3.065, 7.11, -4.718], [0.0, 1.776, -4.712], [-1.534, 4.443, -4.714], [0.002, 7.104, -4.738], [3.08, 1.765, -4.718], [1.531, 4.44, -4.712], [3.077, 7.105, -2.831], [6.153, 1.776, -2.831], [4.615, 4.441, -2.831], [-3.077, 7.105, -2.831], [0.0, 1.776, -2.831], [-1.538, 4.441, -2.831], [0.0, 7.105, -2.831], [3.077, 1.776, -2.831], [1.538, 4.441, -2.831], [1.538, 6.217, -2.204], [4.615, 0.888, -2.204], [3.077, 3.553, -2.204], [4.615, 6.217, -2.204], [7.692, 0.888, -2.204], [6.153, 3.553, -2.204], [-1.538, 6.217, -2.204], [1.538, 0.888, -2.204], [0.0, 3.553, -2.204], [1.538, 6.217, -0.317], [4.615, 0.888, -0.317], [3.077, 3.553, -0.317], [4.615, 6.217, -0.317], [7.692, 0.888, -0.317], [6.153, 3.553, -0.317], [-1.538, 6.217, -0.317], [1.538, 0.888, -0.317], [0.0, 3.553, -0.317], [0.0, 0.0, 0.314], [7.692, 2.664, 0.314], [6.153, 5.329, 0.314], [-1.538, 7.993, 0.314], [1.538, 2.664, 0.314], [0.0, 5.329, 0.314], [1.538, 7.993, 0.314], [4.615, 2.664, 0.314], [3.077, 5.329, 0.314], [0.0, 0.0, 2.206], [7.692, 2.664, 2.206], [6.153, 5.329, 2.206], [-1.538, 7.993, 2.206], [1.538, 2.664, 2.206], [0.0, 5.329, 2.206], [1.538, 7.993, 2.206], [4.615, 2.664, 2.206], [3.077, 5.329, 2.206], [1.538, 6.217, 2.831], [4.615, 0.888, 2.831], [3.077, 3.553, 2.831], [4.615, 6.217, 2.831], [7.692, 0.888, 2.831], [6.153, 3.553, 2.831], [-1.538, 6.217, 2.831], [1.538, 0.888, 2.831], [0.0, 3.553, 2.831], [1.538, 6.217, 4.719], [4.613, 0.886, 4.714], [3.075, 3.552, 4.717], [4.614, 6.218, 4.716], [7.692, 0.887, 4.717], [6.152, 3.555, 4.716], [-1.54, 6.219, 4.713], [1.541, 0.889, 4.712], [0.003, 3.554, 4.716], [3.076, 7.103, 5.347], [6.15, 1.776, 5.338], [4.61, 4.443, 5.345], [-3.078, 7.108, 5.341], [0.004, 1.778, 5.34], [-1.537, 4.444, 5.339], [-0.002, 7.104, 5.344], [3.077, 1.775, 5.344], [1.541, 4.442, 5.352], [6.15, 1.775, 7.214], [-1.537, 4.442, 7.217], [0.004, 1.782, 7.219], [-3.08, 7.109, 7.224], [3.079, 1.773, 7.229], [4.606, 4.445, 7.232], [-0.004, 7.103, 7.232], [3.074, 7.102, 7.237], [1.545, 4.442, 7.247], [7.688, 2.664, 7.841], [6.152, 5.328, 7.843], [4.609, 8.002, 7.852], [1.534, 7.995, 7.854], [4.617, 2.666, 7.855], [-1.542, 7.993, 7.867], [-0.001, 5.323, 7.866], [1.546, 2.661, 7.868], [3.076, 5.334, 7.893], [7.681, 2.663, 9.713], [6.155, 5.321, 9.724], [4.621, 2.669, 9.736], [9.224, 0.017, 9.738], [6.15, 0.011, 9.745], [-1.547, 7.986, 9.773], [-0.004, 5.32, 9.762], [1.55, 2.65, 9.766], [3.077, 5.338, 9.827], [-3.104, 7.092, 10.357], [0.008, 7.1, 10.382], [-0.024, 1.792, 10.392], [-1.543, 4.417, 10.401], [6.149, 1.788, 10.416], [3.114, 1.785, 10.434], [4.644, 4.439, 10.429], [3.065, 7.146, 10.446], [1.534, 4.415, 10.452], [3.054, 5.491, 12.297], [1.091, 7.368, 12.44], [2.274, 2.991, 12.47], [-3.478, 6.376, 12.481], [0.559, 4.807, 12.531], [3.662, 7.956, 12.541], [3.904, 1.17, 12.559], [-0.202, 2.349, 12.574], [4.835, 3.693, 12.557], [-1.902, 4.308, 12.605], [6.502, 1.83, 12.618], [-1.108, 6.587, 12.781], [1.473, 0.689, 12.78], [1.638, 5.913, 14.441], [4.085, 6.507, 14.438], [3.364, 4.087, 14.453], [0.884, 3.451, 14.516], [6.888, 0.366, 14.506], [5.838, 4.724, 14.494], [-0.146, 7.788, 14.542], [5.114, 2.235, 14.531], [-1.615, 2.836, 14.54], [2.643, 1.662, 14.564], [-2.593, 7.193, 14.567], [0.116, 0.975, 14.584], [-0.844, 5.253, 14.59], [7.95, 1.4, 16.492], [1.228, 2.015, 16.496], [-0.535, 3.829, 16.501], [-2.306, 5.7, 16.492], [-4.096, 7.531, 16.484], [3.722, 2.667, 16.49], [1.951, 4.487, 16.461], [0.199, 6.321, 16.482], [3.032, 0.194, 16.496], [6.196, 3.264, 16.462], [4.421, 5.106, 16.45], [2.658, 6.935, 16.451], [5.5, 0.807, 16.49], [-0.183, 2.413, 18.425], [2.295, 3.035, 18.438], [0.504, 4.89, 18.428], [-1.262, 6.743, 18.461], [1.596, 0.58, 18.466], [4.779, 3.654, 18.432], [3.006, 5.507, 18.437], [1.226, 7.345, 18.434], [4.073, 1.19, 18.463], [-1.978, 4.268, 18.42], [5.495, 6.127, 18.439], [3.726, 7.969, 18.429], [6.548, 1.815, 18.425], [0.853, 3.446, 20.369], [3.378, 4.039, 20.373], [1.533, 5.888, 20.373], [-0.195, 7.736, 20.444], [2.658, 1.605, 20.441], [5.834, 4.672, 20.374], [4.065, 6.569, 20.377], [6.901, 0.396, 20.365], [5.176, 2.203, 20.405], [-0.961, 5.247, 20.403], [-2.687, 7.142, 20.449], [0.15, 1.047, 20.412], [-1.614, 2.833, 20.362]]}}, {"contact_face": "(110)", "contact_strains_percent": [0.6, -4.7], "area_angstrom2": 65.6, "formula": "C64Ni75Si76", "electron_barrier_eV": 0.99, "hole_barrier_eV": 1.92, "interface_energy_J_per_m2": 1.36, "rough_electron_barrier_at_the_opposite_face_eV": null, "k_mesh": [4, 4, 1], "largest_force_eV_per_angstrom": 0.093, "relaxation_settled": true, "thickest_mixed_layer_angstrom": 1.6, "contact_atoms": 75, "contact_atoms_over_3.6_angstrom_from_the_semiconductors": 30, "structure_from_the_learned_potential": {"lattice_angstrom": [[-1.538, 7.993, 0.0], [-7.692, -2.664, 0.0], [2.971, 2.002, 34.559]], "species": ["Ni", "Ni", "Ni", "Ni", "Ni", "Ni", "Ni", "Ni", "Ni", "Ni", "Ni", "Ni", "Ni", "Ni", "Ni", "Ni", "Si", "Si", "Ni", "Ni", "Ni", "Ni", "Ni", "Ni", "Ni", "Si", "Si", "Si", "Si", "Si", "Si", "Si", "Si", "C", "C", "C", "C", "C", "C", "C", "C", "Si", "Si", "Si", "Si", "Si", "Si", "Si", "Si", "C", "C", "C", "C", "C", "C", "C", "C", "Si", "Si", "Si", "Si", "Si", "Si", "Si", "Si", "C", "C", "C", "C", "C", "C", "C", "C", "Si", "Si", "Si", "Si", "Si", "Si", "Si", "Si", "C", "C", "C", "C", "C", "C", "C", "C", "Si", "Si", "Si", "Si", "Si", "Si", "Si", "Si", "C", "C", "C", "C", "C", "C", "C", "C", "Si", "Si", "Si", "Si", "Si", "Si", "Si", "Si", "C", "C", "C", "C", "C", "C", "C", "C", "Si", "Si", "Si", "Si", "Si", "Si", "Si", "Si", "C", "C", "C", "C", "C", "C", "C", "C", "Si", "Si", "Si", "Si", "Si", "Si", "Si", "Si", "C", "C", "C", "C", "C", "C", "C", "C", "Si", "Si", "Si", "Si", "Si", "Si", "Si", "Si", "Ni", "Ni", "Ni", "Ni", "Ni", "Ni", "Ni", "Ni", "Ni", "Ni", "Ni", "Si", "Ni", "Si", "Ni", "Ni", "Ni", "Ni", "Ni", "Ni", "Ni", "Ni", "Ni", "Ni", "Ni", "Ni", "Ni", "Ni", "Ni", "Ni", "Ni", "Ni", "Ni", "Ni", "Ni", "Ni", "Ni", "Ni", "Ni", "Ni", "Ni", "Ni", "Ni", "Ni", "Ni", "Ni", "Ni", "Ni", "Ni", "Ni", "Ni", "Ni", "Ni", "Ni"], "cartesian_positions_angstrom": [[-4.694, 4.002, -14.097], [-5.351, 1.781, -14.085], [-8.64, 2.881, -13.959], [-1.606, 3.102, -13.917], [-5.985, -0.472, -13.839], [-2.127, 0.759, -13.794], [-8.132, 5.172, -13.818], [-4.233, 6.333, -13.712], [-7.45, 1.266, -12.763], [-7.922, -1.137, -12.675], [-6.663, 3.552, -12.649], [-3.95, 0.102, -12.528], [-2.305, 7.093, -12.507], [-2.549, 4.741, -12.508], [-6.43, 5.956, -12.412], [-3.4, 2.488, -12.302], [-4.693, 4.596, -12.063], [-5.426, 1.568, -11.953], [-6.257, -0.285, -11.128], [-1.885, 0.797, -11.096], [-4.404, 6.568, -11.068], [-8.401, 5.395, -11.018], [-1.182, 3.146, -11.025], [-8.393, 2.965, -10.979], [-5.286, 3.128, -10.49], [-3.115, 2.292, -9.917], [-2.585, 6.997, -9.88], [-6.791, 1.553, -9.853], [-4.756, -1.301, -9.872], [-7.872, -1.048, -9.764], [-7.122, 4.295, -9.642], [-4.34, 4.854, -9.563], [-1.925, 4.538, -9.538], [-3.109, 1.832, -7.987], [-6.248, 1.729, -7.939], [-4.64, -0.911, -7.955], [-2.997, 7.095, -7.926], [-7.727, -0.923, -7.885], [-7.615, 4.396, -7.806], [-1.556, 4.447, -7.728], [-4.597, 4.525, -7.733], [-3.066, 0.012, -7.406], [-4.663, 2.673, -7.32], [-6.169, -0.023, -7.292], [-9.188, 5.301, -7.245], [-1.569, 2.651, -7.228], [-7.696, 2.642, -7.177], [-6.145, 5.358, -7.168], [-3.06, 5.372, -7.13], [-6.155, -0.007, -5.377], [-7.687, 2.657, -5.306], [-3.075, 0.004, -5.433], [-4.633, 2.658, -5.392], [-6.156, 5.343, -5.302], [0.011, -0.006, -5.35], [-1.547, 2.651, -5.341], [-3.072, 5.347, -5.277], [-7.689, -0.894, -4.724], [-1.538, 4.434, -4.701], [-4.608, -0.873, -4.731], [-6.149, 1.766, -4.721], [-7.689, 4.44, -4.703], [-3.081, 7.126, -4.719], [-3.091, 1.767, -4.744], [-4.618, 4.436, -4.714], [-7.692, -0.888, -2.831], [-1.538, 4.441, -2.831], [-4.615, -0.888, -2.831], [-6.153, 1.776, -2.831], [-7.692, 4.441, -2.831], [-3.077, 7.105, -2.831], [-3.077, 1.776, -2.831], [-4.615, 4.441, -2.831], [-1.538, 0.888, -2.204], [-3.077, 3.553, -2.204], [-6.153, -1.776, -2.204], [-7.692, 0.888, -2.204], [-1.538, 6.217, -2.204], [-4.615, 6.217, -2.204], [-4.615, 0.888, -2.204], [-6.153, 3.553, -2.204], [-1.538, 0.888, -0.317], [-3.077, 3.553, -0.317], [-6.153, -1.776, -0.317], [-7.692, 0.888, -0.317], [-1.538, 6.217, -0.317], [-4.615, 6.217, -0.317], [-4.615, 0.888, -0.317], [-6.153, 3.553, -0.317], [-6.153, 0.0, 0.314], [-7.692, 2.664, 0.314], [-3.077, 0.0, 0.314], [-4.615, 2.664, 0.314], [-6.153, 5.329, 0.314], [0.0, 0.0, 0.314], [-1.538, 2.664, 0.314], [-3.077, 5.329, 0.314], [-6.153, 0.0, 2.206], [-7.692, 2.664, 2.206], [-3.077, 0.0, 2.206], [-4.615, 2.664, 2.206], [-6.153, 5.329, 2.206], [0.0, 0.0, 2.206], [-1.538, 2.664, 2.206], [-3.077, 5.329, 2.206], [-1.538, 0.888, 2.831], [-3.077, 3.553, 2.831], [-6.153, -1.776, 2.831], [-7.692, 0.888, 2.831], [-1.538, 6.217, 2.831], [-4.615, 6.217, 2.831], [-4.615, 0.888, 2.831], [-6.153, 3.553, 2.831], [-1.538, 0.889, 4.723], [-3.071, 3.556, 4.723], [-6.156, -1.782, 4.719], [-7.692, 0.894, 4.727], [-1.537, 6.216, 4.719], [-4.618, 6.215, 4.72], [-4.62, 0.892, 4.725], [-6.148, 3.551, 4.727], [-7.688, -0.883, 5.341], [-1.538, 4.449, 5.359], [-4.622, -0.888, 5.337], [-6.157, 1.779, 5.364], [-7.69, 4.432, 5.347], [-3.076, 7.1, 5.337], [-3.079, 1.781, 5.343], [-4.608, 4.439, 5.349], [-4.625, -0.89, 7.224], [-3.074, 7.096, 7.225], [-7.681, -0.874, 7.227], [-3.082, 1.784, 7.235], [-4.603, 4.435, 7.247], [-7.69, 4.427, 7.239], [-1.543, 4.454, 7.265], [-6.161, 1.782, 7.275], [-3.077, -0.006, 7.803], [-7.688, -2.651, 7.824], [-1.528, 2.672, 7.851], [-6.147, 5.319, 7.836], [-6.149, 0.005, 7.893], [-4.622, 2.667, 7.892], [-3.085, 5.332, 7.903], [-7.703, 2.661, 7.922], [-3.067, -0.023, 9.671], [-7.678, -2.631, 9.696], [-1.525, 2.657, 9.733], [-6.145, 5.302, 9.718], [-4.641, 2.668, 9.803], [-6.15, -0.006, 9.814], [-3.099, 5.323, 9.849], [-7.714, 2.648, 9.866], [-3.03, 1.754, 10.252], [-3.03, 7.186, 10.328], [-4.578, -0.951, 10.329], [-7.708, 4.487, 10.356], [-7.698, -0.884, 10.483], [-1.608, 4.361, 10.516], [-4.662, 4.444, 10.499], [-6.172, 1.762, 10.54], [-3.059, 0.062, 11.824], [-4.286, 2.41, 11.905], [-8.136, 2.869, 12.027], [-5.586, 0.002, 12.019], [-3.366, 5.867, 12.066], [-0.664, 0.676, 12.467], [-7.505, 5.32, 12.373], [-7.874, 0.385, 12.465], [-5.311, 4.397, 12.713], [-2.367, 3.882, 12.939], [-6.242, 2.098, 13.153], [-2.786, 1.648, 13.366], [-5.642, 6.544, 13.436], [-1.715, 6.631, 13.488], [-6.458, -1.068, 13.898], [-1.928, -0.229, 14.32], [-4.794, 0.645, 14.345], [-7.346, 4.1, 14.316], [-8.228, 1.873, 14.391], [-4.296, 3.041, 14.361], [-3.722, 5.396, 14.384], [-1.009, 2.167, 14.524], [-1.838, 6.125, 15.666], [-3.635, -0.932, 15.758], [-5.629, 4.792, 15.629], [-7.442, -2.253, 15.63], [-2.985, 1.442, 15.74], [-6.796, 0.159, 15.776], [-2.414, 3.783, 15.64], [-6.203, 2.414, 15.615], [-1.666, -0.224, 16.947], [-4.883, 0.776, 16.952], [-5.543, -1.569, 16.92], [-1.046, 2.092, 16.971], [-4.327, 3.12, 16.885], [-8.168, 1.778, 16.869], [-3.747, 5.448, 16.902], [-7.574, 4.106, 16.837], [-2.977, 1.452, 18.235], [-6.249, 2.446, 18.108], [-6.813, 0.084, 18.205], [-2.398, 3.77, 18.094], [-5.69, 4.808, 18.115], [-1.805, 6.099, 18.102], [-3.6, -0.871, 18.223], [-7.424, -2.259, 18.21], [-4.375, 3.148, 19.35], [-7.551, 4.106, 19.359], [-8.122, 1.712, 19.337], [-3.759, 5.474, 19.363], [-5.546, -1.539, 19.488], [-1.656, -0.229, 19.512], [-4.937, 0.81, 19.449], [-1.018, 2.048, 19.476]]}, "structure_relaxed_in_r2scan": {"lattice_angstrom": [[-1.538, 7.993, 0.0], [-7.692, -2.664, 0.0], [2.959, 2.013, 34.648]], "species": ["Ni", "Ni", "Ni", "Ni", "Ni", "Ni", "Ni", "Ni", "Ni", "Ni", "Ni", "Ni", "Ni", "Ni", "Ni", "Ni", "Si", "Si", "Ni", "Ni", "Ni", "Ni", "Ni", "Ni", "Ni", "Si", "Si", "Si", "Si", "Si", "Si", "Si", "Si", "C", "C", "C", "C", "C", "C", "C", "C", "Si", "Si", "Si", "Si", "Si", "Si", "Si", "Si", "C", "C", "C", "C", "C", "C", "C", "C", "Si", "Si", "Si", "Si", "Si", "Si", "Si", "Si", "C", "C", "C", "C", "C", "C", "C", "C", "Si", "Si", "Si", "Si", "Si", "Si", "Si", "Si", "C", "C", "C", "C", "C", "C", "C", "C", "Si", "Si", "Si", "Si", "Si", "Si", "Si", "Si", "C", "C", "C", "C", "C", "C", "C", "C", "Si", "Si", "Si", "Si", "Si", "Si", "Si", "Si", "C", "C", "C", "C", "C", "C", "C", "C", "Si", "Si", "Si", "Si", "Si", "Si", "Si", "Si", "C", "C", "C", "C", "C", "C", "C", "C", "Si", "Si", "Si", "Si", "Si", "Si", "Si", "Si", "C", "C", "C", "C", "C", "C", "C", "C", "Si", "Si", "Si", "Si", "Si", "Si", "Si", "Si", "Ni", "Ni", "Ni", "Ni", "Ni", "Ni", "Ni", "Ni", "Ni", "Ni", "Ni", "Si", "Ni", "Si", "Ni", "Ni", "Ni", "Ni", "Ni", "Ni", "Ni", "Ni", "Ni", "Ni", "Ni", "Ni", "Ni", "Ni", "Ni", "Ni", "Ni", "Ni", "Ni", "Ni", "Ni", "Ni", "Ni", "Ni", "Ni", "Ni", "Ni", "Ni", "Ni", "Ni", "Ni", "Ni", "Ni", "Ni", "Ni", "Ni", "Ni", "Ni", "Ni", "Ni"], "cartesian_positions_angstrom": [[-4.689, 4.022, -14.115], [-5.34, 1.779, -14.096], [-8.622, 2.853, -14.011], [-1.583, 3.097, -13.966], [-5.974, -0.485, -13.89], [-2.111, 0.762, -13.85], [-8.121, 5.146, -13.869], [-4.22, 6.35, -13.78], [-7.424, 1.244, -12.795], [-7.902, -1.153, -12.713], [-6.648, 3.538, -12.676], [-3.943, 0.093, -12.6], [-2.303, 7.097, -12.57], [-2.554, 4.735, -12.58], [-6.44, 5.945, -12.46], [-3.39, 2.483, -12.351], [-4.692, 4.604, -12.053], [-5.404, 1.545, -11.935], [-6.242, -0.305, -11.128], [-1.871, 0.804, -11.104], [-4.427, 6.592, -11.079], [-8.463, 5.389, -10.998], [-1.162, 3.15, -11.036], [-8.396, 2.97, -10.972], [-5.281, 3.118, -10.517], [-3.12, 2.309, -9.912], [-2.623, 6.966, -9.866], [-6.734, 1.554, -9.837], [-4.77, -1.32, -9.834], [-7.859, -1.015, -9.747], [-7.113, 4.315, -9.638], [-4.407, 4.849, -9.564], [-1.944, 4.524, -9.545], [-3.109, 1.834, -7.99], [-6.247, 1.73, -7.928], [-4.642, -0.907, -7.932], [-2.996, 7.093, -7.924], [-7.727, -0.918, -7.876], [-7.614, 4.4, -7.805], [-1.562, 4.45, -7.735], [-4.592, 4.53, -7.729], [-3.067, 0.016, -7.402], [-4.661, 2.677, -7.324], [-6.171, -0.018, -7.28], [-9.188, 5.304, -7.245], [-1.571, 2.655, -7.229], [-7.7, 2.645, -7.183], [-6.142, 5.357, -7.159], [-3.059, 5.368, -7.122], [-6.158, -0.007, -5.366], [-7.688, 2.659, -5.307], [-3.074, 0.004, -5.427], [-4.631, 2.661, -5.386], [-6.156, 5.342, -5.294], [0.011, -0.005, -5.347], [-1.547, 2.653, -5.338], [-3.07, 5.348, -5.271], [-7.69, -0.894, -4.725], [-1.535, 4.436, -4.703], [-4.609, -0.874, -4.731], [-6.151, 1.769, -4.725], [-7.691, 4.44, -4.704], [-3.08, 7.126, -4.72], [-3.09, 1.768, -4.747], [-4.618, 4.438, -4.715], [-7.692, -0.888, -2.831], [-1.538, 4.441, -2.831], [-4.615, -0.888, -2.831], [-6.153, 1.776, -2.831], [-7.692, 4.441, -2.831], [-3.077, 7.105, -2.831], [-3.077, 1.776, -2.831], [-4.615, 4.441, -2.831], [-1.538, 0.888, -2.204], [-3.077, 3.553, -2.204], [-6.153, -1.776, -2.204], [-7.692, 0.888, -2.204], [-1.538, 6.217, -2.204], [-4.615, 6.217, -2.204], [-4.615, 0.888, -2.204], [-6.153, 3.553, -2.204], [-1.538, 0.888, -0.317], [-3.077, 3.553, -0.317], [-6.153, -1.776, -0.317], [-7.692, 0.888, -0.317], [-1.538, 6.217, -0.317], [-4.615, 6.217, -0.317], [-4.615, 0.888, -0.317], [-6.153, 3.553, -0.317], [-6.153, 0.0, 0.314], [-7.692, 2.664, 0.314], [-3.077, 0.0, 0.314], [-4.615, 2.664, 0.314], [-6.153, 5.329, 0.314], [0.0, 0.0, 0.314], [-1.538, 2.664, 0.314], [-3.077, 5.329, 0.314], [-6.153, 0.0, 2.206], [-7.692, 2.664, 2.206], [-3.077, 0.0, 2.206], [-4.615, 2.664, 2.206], [-6.153, 5.329, 2.206], [0.0, 0.0, 2.206], [-1.538, 2.664, 2.206], [-3.077, 5.329, 2.206], [-1.538, 0.888, 2.831], [-3.077, 3.553, 2.831], [-6.153, -1.776, 2.831], [-7.692, 0.888, 2.831], [-1.538, 6.217, 2.831], [-4.615, 6.217, 2.831], [-4.615, 0.888, 2.831], [-6.153, 3.553, 2.831], [-1.54, 0.888, 4.72], [-3.073, 3.554, 4.719], [-6.157, -1.782, 4.714], [-7.693, 0.894, 4.723], [-1.538, 6.214, 4.713], [-4.619, 6.214, 4.716], [-4.62, 0.89, 4.721], [-6.15, 3.548, 4.722], [-7.689, -0.883, 5.337], [-1.54, 4.447, 5.354], [-4.623, -0.889, 5.334], [-6.157, 1.777, 5.362], [-7.691, 4.431, 5.34], [-3.078, 7.097, 5.333], [-3.081, 1.779, 5.341], [-4.61, 4.437, 5.346], [-4.625, -0.891, 7.215], [-3.076, 7.093, 7.213], [-7.686, -0.878, 7.216], [-3.083, 1.778, 7.228], [-4.608, 4.432, 7.236], [-7.69, 4.424, 7.224], [-1.543, 4.45, 7.254], [-6.161, 1.779, 7.268], [-3.077, -0.012, 7.805], [-7.688, -2.655, 7.815], [-1.531, 2.668, 7.848], [-6.15, 5.318, 7.832], [-6.153, -0.0, 7.885], [-4.623, 2.665, 7.89], [-3.086, 5.327, 7.894], [-7.704, 2.66, 7.917], [-3.069, -0.034, 9.668], [-7.676, -2.648, 9.67], [-1.529, 2.648, 9.72], [-6.146, 5.303, 9.701], [-4.639, 2.664, 9.791], [-6.161, -0.019, 9.793], [-3.095, 5.311, 9.821], [-7.713, 2.646, 9.851], [-3.032, 1.746, 10.248], [-3.026, 7.172, 10.318], [-4.594, -0.955, 10.331], [-7.706, 4.484, 10.35], [-7.711, -0.905, 10.475], [-1.609, 4.352, 10.509], [-4.666, 4.445, 10.486], [-6.174, 1.75, 10.523], [-3.055, 0.059, 11.816], [-4.274, 2.408, 11.903], [-8.165, 2.87, 12.031], [-5.543, 0.03, 12.052], [-3.331, 5.866, 12.066], [-0.687, 0.713, 12.48], [-7.498, 5.312, 12.383], [-7.836, 0.402, 12.48], [-5.288, 4.42, 12.714], [-2.353, 3.878, 12.962], [-6.238, 2.143, 13.16], [-2.801, 1.629, 13.363], [-5.636, 6.574, 13.443], [-1.707, 6.676, 13.46], [-6.462, -1.069, 13.904], [-1.878, -0.212, 14.371], [-4.855, 0.662, 14.398], [-7.336, 4.082, 14.342], [-8.207, 1.849, 14.428], [-4.314, 3.049, 14.384], [-3.732, 5.407, 14.41], [-1.017, 2.166, 14.541], [-1.83, 6.133, 15.667], [-3.63, -0.924, 15.763], [-5.626, 4.795, 15.679], [-7.416, -2.244, 15.674], [-2.999, 1.451, 15.755], [-6.819, 0.142, 15.814], [-2.419, 3.793, 15.655], [-6.205, 2.412, 15.655], [-1.672, -0.218, 16.967], [-4.885, 0.767, 16.979], [-5.529, -1.567, 16.959], [-1.057, 2.1, 16.991], [-4.324, 3.12, 16.918], [-8.173, 1.792, 16.905], [-3.728, 5.45, 16.924], [-7.57, 4.11, 16.873], [-2.975, 1.454, 18.264], [-6.242, 2.437, 18.153], [-6.819, 0.093, 18.236], [-2.396, 3.776, 18.143], [-5.666, 4.802, 18.159], [-1.805, 6.114, 18.141], [-3.595, -0.875, 18.248], [-7.429, -2.242, 18.233], [-4.362, 3.146, 19.393], [-7.555, 4.11, 19.389], [-8.135, 1.736, 19.384], [-3.748, 5.478, 19.411], [-5.537, -1.546, 19.515], [-1.661, -0.214, 19.542], [-4.931, 0.801, 19.49], [-1.022, 2.066, 19.509]]}}, {"contact_face": "(111)", "contact_strains_percent": [-4.4, -4.4], "area_angstrom2": 57.4, "formula": "C63Ni80Si71", "electron_barrier_eV": 1.54, "hole_barrier_eV": 1.37, "interface_energy_J_per_m2": 0.72, "rough_electron_barrier_at_the_opposite_face_eV": null, "k_mesh": [4, 4, 1], "largest_force_eV_per_angstrom": 0.044, "relaxation_settled": true, "thickest_mixed_layer_angstrom": 0.4, "contact_atoms": 80, "contact_atoms_over_3.6_angstrom_from_the_semiconductors": 51, "structure_from_the_learned_potential": {"lattice_angstrom": [[-1.538, 7.993, 0.0], [-6.153, -5.329, 0.0], [0.517, -0.887, 38.516]], "species": ["Ni", "Ni", "Ni", "Ni", "Ni", "Ni", "Ni", "Ni", "Ni", "Ni", "Ni", "Ni", "Ni", "Ni", "Ni", "Ni", "Ni", "Ni", "Ni", "Ni", "Ni", "Si", "Si", "Si", "Si", "Si", "Si", "Si", "C", "C", "C", "C", "C", "C", "C", "Si", "Si", "Si", "Si", "Si", "Si", "Si", "C", "C", "C", "C", "C", "C", "C", "Si", "Si", "Si", "Si", "Si", "Si", "Si", "C", "C", "C", "C", "C", "C", "C", "Si", "Si", "Si", "Si", "Si", "Si", "Si", "C", "C", "C", "C", "C", "C", "C", "Si", "Si", "Si", "Si", "Si", "Si", "Si", "C", "C", "C", "C", "C", "C", "C", "Si", "Si", "Si", "Si", "Si", "Si", "Si", "C", "C", "C", "C", "C", "C", "C", "Si", "Si", "Si", "Si", "Si", "Si", "Si", "C", "C", "C", "C", "C", "C", "C", "Si", "Si", "Si", "Si", "Si", "Si", "Si", "C", "C", "C", "C", "C", "C", "C", "Si", "Si", "Si", "Si", "Si", "Si", "Si", "C", "C", "C", "C", "C", "C", "C", "Si", "Si", "Si", "Si", "Si", "Si", "Si", "Ni", "Ni", "Ni", "Ni", "Ni", "Ni", "Ni", "Ni", "Ni", "Ni", "Ni", "Si", "Ni", "Ni", "Ni", "Ni", "Ni", "Ni", "Ni", "Ni", "Ni", "Ni", "Ni", "Ni", "Ni", "Ni", "Ni", "Ni", "Ni", "Ni", "Ni", "Ni", "Ni", "Ni", "Ni", "Ni", "Ni", "Ni", "Ni", "Ni", "Ni", "Ni", "Ni", "Ni", "Ni", "Ni", "Ni", "Ni", "Ni", "Ni", "Ni", "Ni", "Ni", "Ni", "Ni", "Ni", "Ni", "Ni", "Ni", "Ni"], "cartesian_positions_angstrom": [[-6.929, -0.456, -15.721], [-3.84, 2.222, -15.726], [-6.167, -4.434, -15.72], [-5.392, -2.213, -15.678], [-3.087, 4.434, -15.676], [-2.305, 0.443, -15.683], [-6.157, 1.776, -15.648], [-3.081, -1.775, -15.613], [-1.544, 2.664, -15.638], [-4.616, 0.016, -15.578], [-5.406, 3.992, -15.57], [-2.299, 6.649, -15.571], [-1.802, 4.109, -13.615], [-2.664, 1.713, -13.617], [-6.31, -3.163, -13.615], [-6.158, 0.38, -13.599], [-4.946, 2.469, -13.6], [-7.36, 2.474, -13.597], [-4.487, -1.395, -13.57], [-4.245, 4.806, -13.567], [-2.044, -0.747, -13.569], [-4.325, 0.674, -12.391], [-1.871, 6.07, -12.391], [-6.114, 3.912, -12.391], [-6.237, -1.495, -12.233], [-3.281, 3.339, -12.234], [-1.254, 0.819, -12.233], [-3.079, -1.774, -12.008], [-1.596, 6.192, -10.463], [-4.567, 0.849, -10.462], [-6.145, 3.613, -10.463], [-3.111, 3.511, -10.371], [-6.171, -1.728, -10.37], [-1.487, 0.877, -10.37], [-3.077, -1.777, -10.216], [-6.154, 1.775, -9.908], [-1.577, 4.444, -9.76], [-3.063, 1.739, -9.76], [-6.131, -3.524, -9.76], [-4.634, -0.867, -9.702], [-4.626, 4.413, -9.703], [-1.51, -0.885, -9.702], [-6.154, 1.776, -7.958], [-1.556, 4.442, -7.88], [-3.071, 1.761, -7.88], [-6.144, -3.54, -7.879], [-4.624, -0.878, -7.841], [-4.621, 4.428, -7.842], [-1.526, -0.887, -7.841], [-7.673, 2.669, -7.249], [-6.169, 0.013, -7.248], [-4.62, 2.644, -7.248], [-1.539, 2.664, -7.238], [-3.073, -0.001, -7.216], [-3.08, 5.324, -7.216], [-4.618, -2.661, -7.216], [-4.616, -2.663, -5.336], [-6.16, 0.007, -5.354], [-3.076, -0.001, -5.336], [-4.619, 2.655, -5.354], [0.009, 0.001, -5.355], [-1.539, 2.664, -5.348], [-3.079, 5.328, -5.336], [-6.154, -3.553, -4.716], [-1.539, 4.441, -4.716], [-4.619, -0.885, -4.715], [-6.154, 1.776, -4.715], [-1.534, -0.887, -4.716], [-3.078, 1.776, -4.716], [-4.617, 4.435, -4.716], [-6.153, -3.553, -2.831], [-1.538, 4.441, -2.831], [-4.615, -0.888, -2.831], [-6.153, 1.776, -2.831], [-1.538, -0.888, -2.831], [-3.077, 1.776, -2.831], [-4.615, 4.441, -2.831], [-1.538, 0.888, -2.204], [-3.077, 3.553, -2.204], [-6.153, -1.776, -2.204], [-1.538, 6.217, -2.204], [-3.077, -1.776, -2.204], [-4.615, 0.888, -2.204], [-6.153, 3.553, -2.204], [-1.538, 0.888, -0.317], [-3.077, 3.553, -0.317], [-6.153, -1.776, -0.317], [-1.538, 6.217, -0.317], [-3.077, -1.776, -0.317], [-4.615, 0.888, -0.317], [-6.153, 3.553, -0.317], [-4.615, -2.664, 0.314], [-6.153, 0.0, 0.314], [-3.077, 0.0, 0.314], [-4.615, 2.664, 0.314], [0.0, 0.0, 0.314], [-1.538, 2.664, 0.314], [-3.077, 5.329, 0.314], [-4.615, -2.664, 2.206], [-6.153, 0.0, 2.206], [-3.077, 0.0, 2.206], [-4.615, 2.664, 2.206], [0.0, 0.0, 2.206], [-1.538, 2.664, 2.206], [-3.077, 5.329, 2.206], [-1.538, 0.888, 2.831], [-3.077, 3.553, 2.831], [-6.153, -1.776, 2.831], [-1.538, 6.217, 2.831], [-3.077, -1.776, 2.831], [-4.615, 0.888, 2.831], [-6.153, 3.553, 2.831], [-1.539, 0.89, 4.719], [-3.077, 3.553, 4.717], [-6.152, -1.775, 4.717], [-1.539, 6.219, 4.717], [-3.076, -1.775, 4.719], [-4.615, 0.888, 4.719], [-6.153, 3.554, 4.719], [-6.153, -3.55, 5.35], [-1.538, 4.442, 5.345], [-4.613, -0.888, 5.351], [-6.154, 1.777, 5.351], [-1.538, -0.885, 5.351], [-3.079, 1.776, 5.351], [-4.614, 4.441, 5.351], [-1.538, 4.442, 7.223], [-6.152, -3.55, 7.237], [-6.156, 1.777, 7.237], [-4.609, -0.89, 7.238], [-4.614, 4.44, 7.237], [-3.082, 1.773, 7.238], [-1.539, -0.88, 7.238], [-6.152, -0.006, 7.861], [-3.071, 5.335, 7.861], [-1.545, 2.668, 7.861], [-4.619, 2.664, 7.875], [-7.692, 2.67, 7.875], [-4.612, -2.665, 7.875], [-3.077, 0.001, 7.884], [-6.153, -0.02, 9.744], [-3.061, 5.343, 9.744], [-1.56, 2.674, 9.744], [-7.688, 2.675, 9.779], [-4.628, 2.666, 9.779], [-4.611, -2.673, 9.779], [-3.079, 0.001, 9.796], [-6.159, 1.737, 10.419], [-4.579, 4.459, 10.419], [-6.188, -3.527, 10.419], [-1.539, 4.442, 10.43], [-1.526, -0.882, 10.444], [-3.089, 1.786, 10.444], [-4.618, -0.902, 10.445], [-3.074, 0.0, 12.319], [-0.734, 0.447, 12.478], [-3.856, -2.25, 12.48], [-4.63, 1.801, 12.483], [-6.888, 1.36, 12.572], [-6.142, -2.706, 12.571], [-3.882, 4.01, 12.574], [-3.056, 6.222, 12.569], [-2.318, 2.235, 12.567], [-5.387, -0.463, 12.57], [-1.536, 4.441, 12.646], [-6.149, 3.552, 12.852], [-2.825, -1.324, 14.565], [-2.055, 0.877, 14.559], [-4.346, 0.443, 14.565], [-2.047, 7.1, 14.624], [-3.583, 2.668, 14.625], [-5.132, -1.776, 14.626], [-2.819, 4.893, 14.668], [-1.287, 3.104, 14.664], [-6.657, -0.003, 14.666], [-5.12, 4.46, 14.689], [-5.916, -4.003, 14.684], [-5.879, 2.204, 14.688], [-2.57, 3.555, 16.706], [-1.797, -0.443, 16.656], [-4.098, 5.343, 16.717], [-4.866, 3.111, 16.715], [-5.63, 0.877, 16.711], [-3.335, 1.328, 16.655], [-4.1, -0.89, 16.66], [-4.874, -3.107, 16.711], [-7.177, 2.66, 16.708], [-1.791, 5.778, 16.71], [-6.41, -1.337, 16.704], [-1.041, 1.772, 16.703], [-3.846, 4.003, 18.767], [-3.079, -0.004, 18.724], [-3.846, -2.219, 18.756], [-6.151, 3.553, 18.76], [-6.918, 1.332, 18.757], [-4.612, 1.774, 18.747], [-5.383, -0.449, 18.749], [-6.158, -2.666, 18.745], [-0.772, 0.44, 18.734], [-3.077, 6.222, 18.759], [-1.541, 4.443, 18.757], [-2.316, 2.219, 18.737], [-5.123, 4.438, 20.831], [-4.361, 0.436, 20.799], [-5.124, -1.774, 20.794], [-5.9, -3.992, 20.785], [-2.051, 7.1, 20.794], [-5.887, 2.222, 20.81], [-6.671, 0.007, 20.809], [-1.289, 3.105, 20.785], [-2.049, 0.885, 20.773], [-2.828, -1.334, 20.82], [-2.82, 4.894, 20.831], [-3.595, 2.668, 20.794]]}, "structure_relaxed_in_r2scan": {"lattice_angstrom": [[-1.538, 7.993, 0.0], [-6.153, -5.329, 0.0], [0.532, -0.896, 38.578]], "species": ["Ni", "Ni", "Ni", "Ni", "Ni", "Ni", "Ni", "Ni", "Ni", "Ni", "Ni", "Ni", "Ni", "Ni", "Ni", "Ni", "Ni", "Ni", "Ni", "Ni", "Ni", "Si", "Si", "Si", "Si", "Si", "Si", "Si", "C", "C", "C", "C", "C", "C", "C", "Si", "Si", "Si", "Si", "Si", "Si", "Si", "C", "C", "C", "C", "C", "C", "C", "Si", "Si", "Si", "Si", "Si", "Si", "Si", "C", "C", "C", "C", "C", "C", "C", "Si", "Si", "Si", "Si", "Si", "Si", "Si", "C", "C", "C", "C", "C", "C", "C", "Si", "Si", "Si", "Si", "Si", "Si", "Si", "C", "C", "C", "C", "C", "C", "C", "Si", "Si", "Si", "Si", "Si", "Si", "Si", "C", "C", "C", "C", "C", "C", "C", "Si", "Si", "Si", "Si", "Si", "Si", "Si", "C", "C", "C", "C", "C", "C", "C", "Si", "Si", "Si", "Si", "Si", "Si", "Si", "C", "C", "C", "C", "C", "C", "C", "Si", "Si", "Si", "Si", "Si", "Si", "Si", "C", "C", "C", "C", "C", "C", "C", "Si", "Si", "Si", "Si", "Si", "Si", "Si", "Ni", "Ni", "Ni", "Ni", "Ni", "Ni", "Ni", "Ni", "Ni", "Ni", "Ni", "Si", "Ni", "Ni", "Ni", "Ni", "Ni", "Ni", "Ni", "Ni", "Ni", "Ni", "Ni", "Ni", "Ni", "Ni", "Ni", "Ni", "Ni", "Ni", "Ni", "Ni", "Ni", "Ni", "Ni", "Ni", "Ni", "Ni", "Ni", "Ni", "Ni", "Ni", "Ni", "Ni", "Ni", "Ni", "Ni", "Ni", "Ni", "Ni", "Ni", "Ni", "Ni", "Ni", "Ni", "Ni", "Ni", "Ni", "Ni", "Ni"], "cartesian_positions_angstrom": [[-6.934, -0.456, -15.75], [-3.837, 2.226, -15.748], [-6.17, -4.426, -15.748], [-5.395, -2.208, -15.69], [-3.089, 4.436, -15.69], [-2.305, 0.444, -15.689], [-6.158, 1.778, -15.685], [-3.083, -1.773, -15.644], [-1.545, 2.666, -15.644], [-4.618, 0.022, -15.637], [-5.41, 3.992, -15.632], [-2.297, 6.652, -15.635], [-1.784, 4.131, -13.597], [-2.681, 1.72, -13.597], [-6.293, -3.186, -13.596], [-6.148, 0.393, -13.612], [-4.956, 2.47, -13.611], [-7.352, 2.461, -13.614], [-4.474, -1.326, -13.589], [-4.304, 4.788, -13.584], [-1.994, -0.796, -13.583], [-4.335, 0.69, -12.362], [-1.847, 6.079, -12.364], [-6.118, 3.886, -12.361], [-6.214, -1.523, -12.228], [-3.271, 3.373, -12.228], [-1.284, 0.809, -12.23], [-3.086, -1.775, -12.022], [-1.592, 6.195, -10.447], [-4.57, 0.853, -10.445], [-6.148, 3.608, -10.444], [-3.112, 3.515, -10.363], [-6.171, -1.729, -10.363], [-1.49, 0.878, -10.364], [-3.079, -1.777, -10.223], [-6.154, 1.776, -9.895], [-1.574, 4.444, -9.76], [-3.063, 1.745, -9.761], [-6.135, -3.525, -9.76], [-4.633, -0.868, -9.706], [-4.626, 4.416, -9.706], [-1.514, -0.884, -9.708], [-6.153, 1.775, -7.946], [-1.553, 4.441, -7.873], [-3.07, 1.762, -7.873], [-6.144, -3.542, -7.872], [-4.622, -0.881, -7.838], [-4.619, 4.43, -7.839], [-1.528, -0.888, -7.84], [-7.676, 2.668, -7.248], [-6.165, 0.011, -7.248], [-4.619, 2.647, -7.248], [-1.538, 2.663, -7.239], [-3.072, -0.001, -7.22], [-3.078, 5.324, -7.22], [-4.616, -2.662, -7.22], [-4.617, -2.663, -5.335], [-6.159, 0.006, -5.351], [-3.074, -0.0, -5.336], [-4.618, 2.656, -5.351], [0.009, 0.0, -5.351], [-1.538, 2.664, -5.346], [-3.078, 5.326, -5.336], [-6.153, -3.554, -4.716], [-1.538, 4.44, -4.716], [-4.617, -0.884, -4.716], [-6.153, 1.776, -4.715], [-1.534, -0.889, -4.716], [-3.077, 1.776, -4.716], [-4.617, 4.436, -4.717], [-6.153, -3.553, -2.831], [-1.538, 4.441, -2.831], [-4.615, -0.888, -2.831], [-6.153, 1.776, -2.831], [-1.538, -0.888, -2.831], [-3.077, 1.776, -2.831], [-4.615, 4.441, -2.831], [-1.538, 0.888, -2.204], [-3.077, 3.553, -2.204], [-6.153, -1.776, -2.204], [-1.538, 6.217, -2.204], [-3.077, -1.776, -2.204], [-4.615, 0.888, -2.204], [-6.153, 3.553, -2.204], [-1.538, 0.888, -0.317], [-3.077, 3.553, -0.317], [-6.153, -1.776, -0.317], [-1.538, 6.217, -0.317], [-3.077, -1.776, -0.317], [-4.615, 0.888, -0.317], [-6.153, 3.553, -0.317], [-4.615, -2.664, 0.314], [-6.153, 0.0, 0.314], [-3.077, 0.0, 0.314], [-4.615, 2.664, 0.314], [0.0, 0.0, 0.314], [-1.538, 2.664, 0.314], [-3.077, 5.329, 0.314], [-4.615, -2.664, 2.206], [-6.153, 0.0, 2.206], [-3.077, 0.0, 2.206], [-4.615, 2.664, 2.206], [0.0, 0.0, 2.206], [-1.538, 2.664, 2.206], [-3.077, 5.329, 2.206], [-1.538, 0.888, 2.831], [-3.077, 3.553, 2.831], [-6.153, -1.776, 2.831], [-1.538, 6.217, 2.831], [-3.077, -1.776, 2.831], [-4.615, 0.888, 2.831], [-6.153, 3.553, 2.831], [-1.538, 0.891, 4.714], [-3.077, 3.552, 4.713], [-6.152, -1.775, 4.713], [-1.539, 6.22, 4.713], [-3.075, -1.776, 4.714], [-4.616, 0.888, 4.714], [-6.153, 3.554, 4.715], [-6.152, -3.55, 5.344], [-1.538, 4.442, 5.339], [-4.612, -0.888, 5.344], [-6.154, 1.777, 5.344], [-1.538, -0.884, 5.344], [-3.079, 1.776, 5.344], [-4.614, 4.441, 5.345], [-1.538, 4.444, 7.216], [-6.153, -3.547, 7.229], [-6.155, 1.777, 7.228], [-4.609, -0.889, 7.228], [-4.612, 4.443, 7.23], [-3.081, 1.776, 7.228], [-1.537, -0.88, 7.229], [-6.151, -0.005, 7.852], [-3.07, 5.337, 7.854], [-1.545, 2.67, 7.852], [-4.618, 2.665, 7.864], [-7.69, 2.672, 7.864], [-4.61, -2.664, 7.866], [-3.076, 0.003, 7.867], [-6.148, -0.017, 9.733], [-3.061, 5.346, 9.735], [-1.556, 2.676, 9.732], [-7.683, 2.678, 9.763], [-4.626, 2.669, 9.764], [-4.609, -2.672, 9.767], [-3.076, 0.004, 9.77], [-6.156, 1.739, 10.406], [-4.578, 4.461, 10.409], [-6.187, -3.526, 10.406], [-1.537, 4.446, 10.416], [-1.528, -0.874, 10.432], [-3.087, 1.784, 10.428], [-4.611, -0.897, 10.432], [-3.092, 0.004, 12.397], [-0.759, 0.447, 12.473], [-3.879, -2.245, 12.489], [-4.648, 1.798, 12.48], [-6.909, 1.366, 12.57], [-6.162, -2.71, 12.58], [-3.908, 4.003, 12.58], [-3.076, 6.217, 12.568], [-2.336, 2.237, 12.565], [-5.411, -0.46, 12.567], [-1.556, 4.438, 12.648], [-6.169, 3.552, 12.837], [-2.827, -1.324, 14.599], [-2.061, 0.878, 14.596], [-4.352, 0.439, 14.595], [-2.056, 7.099, 14.634], [-3.591, 2.661, 14.636], [-5.132, -1.774, 14.634], [-2.826, 4.891, 14.674], [-1.293, 3.101, 14.672], [-6.661, -0.006, 14.665], [-5.125, 4.46, 14.7], [-5.924, -4.0, 14.698], [-5.887, 2.2, 14.694], [-2.572, 3.553, 16.714], [-1.799, -0.446, 16.685], [-4.102, 5.339, 16.734], [-4.872, 3.109, 16.725], [-5.636, 0.878, 16.723], [-3.337, 1.327, 16.682], [-4.102, -0.889, 16.685], [-4.875, -3.109, 16.728], [-7.18, 2.659, 16.72], [-1.795, 5.775, 16.71], [-6.411, -1.338, 16.706], [-1.039, 1.771, 16.731], [-3.841, 3.998, 18.783], [-3.071, -0.006, 18.758], [-3.838, -2.221, 18.78], [-6.147, 3.55, 18.78], [-6.915, 1.327, 18.769], [-4.607, 1.772, 18.764], [-5.375, -0.449, 18.763], [-6.148, -2.667, 18.772], [-0.764, 0.436, 18.767], [-3.071, 6.216, 18.782], [-1.534, 4.439, 18.766], [-2.307, 2.216, 18.767], [-5.112, 4.434, 20.856], [-4.342, 0.436, 20.825], [-5.105, -1.776, 20.822], [-5.884, -3.995, 20.824], [-2.034, 7.091, 20.824], [-5.88, 2.212, 20.828], [-6.65, -0.008, 20.827], [-1.273, 3.097, 20.821], [-2.031, 0.879, 20.819], [-2.806, -1.337, 20.852], [-2.804, 4.879, 20.856], [-3.584, 2.659, 20.819]]}}], "notes_on_the_results": {"why_null": "Values of rough_electron_barrier_at_the_opposite_face_eV that aren't known to be sound are left out.", "notes": ["in 2 of its 3 cells the two crystals have mixed, so the interface isn't abrupt: the barrier there is that of the mixed layer found, and not of the contact's own crystal and face, and the interface energy includes the heat of that reaction, as far as this thin cell and short search let it go", "the search could add or remove atoms at the chemical potentials given, as if from a reservoir, and the interface energy includes what that gained; had the two crystals been their only source, with pure elements left over, the same cells would give 1.39 J/m², or less if those elements reacted in turn", "the learned potential has no spin; in r²SCAN the moments were started parallel, and some may have turned over; no other start was tried, though another order may lie lower, and the real crystal may be antiferromagnetic or nonmagnetic"]}, "run_times": ["structure search with the learned potential PET-MAD, 4 runs (125 to 244 atoms): 720 to 1,686 s each on 16 vCPUs (AMD EPYC).", "r²SCAN relaxation in our DFT code, 3 runs (214 to 244 atoms): 379 to 1,775 s each on 16 vCPUs (Intel Xeon).", "r²SCAN single point in our DFT code (244 atoms): 13,397 s on 60 vCPUs (Intel Xeon).", "r²SCAN single point in our DFT code, 2 runs (214 to 215 atoms): 410 to 857 s each on 60 vCPUs (Intel Xeon).", "r²SCAN relaxation of the bulk contact, strained and unstrained, in our DFT code, 3 runs (1 atoms): 16 to 75 s each on 4 vCPUs (AMD EPYC, Intel Xeon)."]}